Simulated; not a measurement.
{"formula": "ThGa", "space_group": "Pnma", "property": "orbital make-up of the electronic states", "method": {"name": "r²SCAN, with Löwdin's projections of the states", "program": "our DFT code", "known_error": "In our tests on 61 crystals, our DFT code and VASP agreed within 0.05 eV on a centre and 1 point on a share nine times in ten, but another choice of orbitals often changes a share by 10 to 60% of itself, and typically moves a centre by 0.1 eV, or by 0.3 for an early metal's d and 0.7 for a metal's p."}, "notes": ["Our DFT code projects the states on free atoms' orbitals, made orthogonal by Löwdin's method, and our own script averages over energy, so counts and shares are approximate.", "A shell's centre is the mean energy of the middle 80% of its filled states, over all its element's atoms, and its marks are the means around their 10% and 90% points. Its count includes its share of the bonds, so a formally empty shell has one too.", "Energies are from the Fermi level, and states are counted down to −12 eV, or −17 for Th 6d, Ga 4s and Ga 4p. A shell may have gaps between its marks, so its centre is a mean and needn't be a level. Weight in a distant band can pull a mark far out, and the centre too.", "Densities of states are of both spins, and are converged to about 5%, except beside narrow peaks and in dips. Those at the Fermi level are averaged over about 0.1 eV, so beside a steep edge they take in its tail.", "The rest of the states lies in shells that aren't named, such as most elements' outer s, or in no orbital, as between the atoms. Most metals' empty p shells aren't projected on, so their neighbours' counts and shares take in part of that weight.", "The d shell of Th is wide enough to take in part of the neighbours' states, so its weight in the filled states and at the Fermi level can be too high.", "The f shell of Th is empty in the free atom, so its count is mixed in from other states, and its weight in the filled states and at the Fermi level depends much on the projection.", "These states are calculated without spin–orbit coupling, which would split Th 5f and Th 6d."], "caution": "The crystal's structure or ground state is in some doubt; see the notes after the results.", "values": {"filled_shells": {"Th 6d": {"electrons_per_atom": 2.8, "centre_eV": -1.66, "lower_mark_eV": -5.5, "upper_mark_eV": -0.3}, "Th 5f": {"electrons_per_atom": 0.4, "centre_eV": -1.18, "lower_mark_eV": -3.9, "upper_mark_eV": -0.2}, "Ga 4s": {"electrons_per_atom": 1.0, "centre_eV": -6.23, "lower_mark_eV": -8.0, "upper_mark_eV": -3.3}, "Ga 4p": {"electrons_per_atom": 2.1, "centre_eV": -1.98, "lower_mark_eV": -5.5, "upper_mark_eV": -0.6}}, "states_at_the_fermi_level_per_eV_per_atom": 0.72, "mean_states_per_eV_per_atom_in_ranges_from_the_fermi_level": {"−1.5 to 0 eV": 1.01, "−0.3 to 0 eV": 0.83, "0 to 0.3 eV": 0.64, "0 to 1.5 eV": 0.91}, "shares_at_the_fermi_level_percent": {"Th 6d": 62, "Ga 4p": 18, "Th 5f": 13, "Ga 4s": 2, "the rest": 6}, "states_at_the_fermi_level_per_eV_per_atom_of_its_element": {"Th 6d": 0.89, "Th 5f": 0.19, "Ga 4s": 0.022, "Ga 4p": 0.25}}, "structure": {"cell": {"a": 16.468, "b": 4.137, "c": 6.066}, "sites": [["Th", "4c", 0.0359, 0.25, 0.2512], ["Th", "4c", 0.2863, 0.25, 0.5147], ["Ga", "4c", 0.1072, 0.25, 0.7565], ["Ga", "4c", 0.357, 0.25, 0.0069]], "relaxed_in": "r²SCAN", "starting_structure": "a measured one from the Crystallography Open Database"}, "ground_state": {"method": "r²SCAN", "program": "our DFT code", "energy_above_hull_meV_per_atom": 0, "magnetic_order": "ferromagnetic", "kind_of_order_is_decided_in_this_method": false}, "notes_on_the_results": {"notes": ["Within 1.5 eV of the Fermi level the density of states, per eV and atom and averaged over about 0.1 eV, is highest (1.94) at the upper end of that range. Within 1.5 eV of the Fermi level it is lowest (0.62) at +0.15 eV.", "The remaining notes are on the crystal's structure and ground state.", "The magnetic order is undecided, since a rougher run with opposed spins, which are slight within the atomic spheres, ended near or below parallel spins and wasn't followed up. DFT often gives a metal weak moments that the real one lacks, so this one's may not be real."]}, "run_times": {"this_property": ["Our DFT code, r²SCAN single point with density of states (16 atoms, 162 k-points, 704-point k-mesh for the density of states, spin-polarised): 3.9 min on 16 vCPUs (AMD EPYC)."]}}